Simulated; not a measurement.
{"formula": "Er2Rh3Si", "space_group": "R-3m", "property": "Raman spectrum", "method": {"name": "harmonic modes at Γ, from force constants by perturbation theory in r²SCAN", "program": "Our DFT code, with our own scripts for the modes and their symmetries", "known_error": "In our tests on 8 metals, half of 23 measured Raman lines were met within 2.1%, but three were 13 to 15% off."}, "notes": ["The lines' areas aren't calculated.", "The k-points can move a metal's low modes far: in our tests a denser mesh raised one by half in one metal, and made a large imaginary one real in another.", "Our tests of these vibrations against measurement had no crystal with a partly filled 4f shell in the core.", "The remaining notes are on the crystal's structure and ground state.", "Er is calculated as trivalent, with its 4f electrons held in the core, so their moment and levels are left out. Its PAW file is pslibrary's, regenerated with an added f projector that was set by agreement with VASP."], "caution": "Some of these results are doubtful; see the notes after them.", "values": {"lines_allowed_by_symmetry": 2, "strongest_line_cm-1": null, "strongest_line_percent_of_area": null, "strongest_line_efficiency_1e-9_per_cm_per_sr": null, "total_efficiency_1e-9_per_cm_per_sr": null, "lines": [{"frequency_cm-1": 122, "symmetry": "Eg", "kinetic_energy_and_motion": "Er 100%"}, {"frequency_cm-1": 140, "symmetry": "A1g", "kinetic_energy_and_motion": "Er 100%"}], "optical_modes_by_where_symmetry_allows_them": {"Raman": "A1g + Eg", "infrared": "3A2u + 4Eu", "neither Raman nor infrared": "A1u"}}, "structure": {"cell": {"a": 5.521, "c": 11.462}, "sites": [["Er", "6c", 0, 0, 0.3701], ["Rh", "9d", 0.5, 0, 0.5], ["Si", "3a", 0, 0, 0]], "relaxed_in": "r²SCAN", "starting_structure": "a calculated one from the Materials Project"}, "ground_state": {"method": "r²SCAN", "program": "our DFT code", "energy_above_hull_meV_per_atom": 10, "magnetic_order_without_4f_moments": "none"}, "notes_on_the_results": {"notes": ["In r²SCAN the crystal has no gap, so any laser would be in resonance.", "A separate calculation of its harmonic spectrum, by frozen waves, found no imaginary mode at its own wavevectors."]}, "run_times": {"this_property": ["Our DFT code, r²SCAN DFPT Γ-point phonons with their ground state (6 atoms, 10×10×10 k-mesh): 7.2 min on 16 vCPUs (Intel Xeon)."]}}